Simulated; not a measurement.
{"formula": "Sr4Ti3IrO12", "space_group": "P4/m", "property": "band gap and magnetic moments under pressure", "method": {"name": "r²SCAN, from cells of slightly less and more volume with the shape and atoms relaxed, at 0 K", "program": "The DFT code (and the DFT code for the ground state's spin–orbit coupling)", "known_error": "In our tests of r²SCAN on nine mostly stiff crystals without moments, the gap's dE/d ln V was on average 1.0 eV from the measured one and its dE/dP 7 meV per GPa, though a soft crystal's error per GPa can be many times that, and those tests say nothing of a magnet's slopes."}, "notes": ["The slopes leave out spin–orbit coupling, which can change them.", "The remaining notes are on the crystal's structure and ground state.", "The magnetic orders were compared without spin–orbit coupling, which is strong on Ir, and can change which is lowest.", "r²SCAN can choose the wrong magnetic order, or give one to a crystal that really has none."], "caution": "Some of these results are doubtful; see the notes after them.", "structure": {"cell": {"a": 5.506, "c": 7.903}, "sites": [["Sr", "4i", 0, 0.5, 0.2444], ["Ti", "1a", 0, 0, 0], ["Ti", "1b", 0, 0, 0.5], ["Ti", "1c", 0.5, 0.5, 0], ["Ir", "1d", 0.5, 0.5, 0.5], ["O", "2g", 0, 0, 0.2496], ["O", "2h", 0.5, 0.5, 0.2441], ["O", "4j", 0.2306, 0.2676, 0], ["O", "4k", 0.2246, 0.7278, 0.5]], "relaxed_in": "r²SCAN", "starting_structure": "a calculated one from the Open Quantum Materials Database"}, "values": {"gap_slope_with_pressure_meV_per_GPa": -1.0, "gap_slope_with_log_volume_eV": 0.19, "least_direct_gap_slope_with_log_volume_eV": null, "log_moment_slope_with_log_volume": null, "hydrostatic_bulk_modulus_GPa": 188}, "ground_state": {"method": "r²SCAN", "program": "The DFT code, and the DFT code for spin–orbit coupling, in r²SCAN's locally collinear form", "energy_above_hull_meV_per_atom": 0, "band_gap_eV": 0.29, "band_gap_with_spin_orbit_eV": 0.37, "magnetic_order": "antiferromagnetic"}, "notes_on_the_results": {"notes": ["With 1% less and more volume (steps of 0.01 in ln V), and the shape and atoms relaxed, in the same magnetic order, the pressure changes by +1.92 and −1.84 GPa, which is a bulk modulus of 188 GPa. Each 1% of volume changes a by 0.35% and c by 0.29%.", "The r²SCAN gap changes by −2 meV when squeezed and by +2 meV when stretched, so dE/d ln V is 0.19 eV and dE/dP is −1.0 meV per GPa.", "The least direct gap is given no slope, since the cell folds the bands of a smaller one.", "The moments are too weak for a slope, at 0.042 μB per atom. From the squeezed cell to the stretched one, the integral of the spin density's size is 0.042, 0.042 and 0.042 μB per atom.", "A slope of under 1 eV in the volume is within the method's error, so even its sign is unsure.", "The remaining notes are on the crystal's structure and ground state.", "The crystal's relaxation began in space group P-1 with 20 atoms in the primitive cell, and ended within 0.03 Å of the higher symmetry of space group P4/m.", "Without a U, the gap in r²SCAN of a compound with moments on an open d shell can be several times too narrow.", "Spin–orbit coupling takes the ground state's largest spin moment from 0.38 to 0.07 μB.", "The two runs' gaps are 0.37 eV with the coupling and 0.31 eV without it. The gap with the coupling is given as it stands, so its difference from the ground state's own gap includes the change of PAW data.", "With spin–orbit coupling, Ir's spin density can point many ways within each atom, and r²SCAN has no unique form for that. The run with it takes the locally collinear form, which follows the spin's direction at each point. The gap and Ir's spin can depend strongly on that choice, and on the code. The projected form, which is the DFT code's default and takes only the spin along one axis, tends to give narrower gaps, and the multicollinear form wider ones. None is known to be the most accurate."]}, "run_times": {"this_property": ["r²SCAN relaxation in a fixed cell, 11 runs (40 atoms, 90 k-points, spin-polarised): from 92 s (1 step) to 6.2 min (5 steps) on 16 vCPUs (AMD EPYC), summing to 39 min.", "r²SCAN single point with band energies, 3 runs (40 atoms, 90 k-points, bands at 175 k-points, spin-polarised): 2.9 to 3.1 min each on 16 vCPUs (AMD EPYC), summing to 9.0 min.", "Together these used 13 vCPU-hours."]}}